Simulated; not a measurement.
{"formula": "Li(O2)4", "space_group": "R-3m", "property": "Bader charges", "method": {"name": "r²SCAN+rVV10, with Bader's analysis of the density", "program": "our DFT code", "known_error": "In our tests on over 100 crystals, our DFT code's and VASP's mean charges of an element differed by 0.01 e in the median, and by about 0.3 e at most, in perchlorates, where our DFT code's match a calculation with all the electrons."}, "notes": ["Sites are numbered by element in the order of the structure's list, and are given only where an element's atoms differ by 0.05 e or more.", "A Bader charge is not an oxidation state: in a salt it's usually smaller, and in an alloy it also counts how the atoms share the space.", "Our own script averages the atoms' charges, and gives any maximum of the density on a bond between two like atoms of a non-metal or metalloid to those atoms.", "Electrons between the atoms, as in an electride, count as an atom's unless the density has a maximum there.", "The remaining notes are on the crystal's structure and ground state.", "r²SCAN+rVV10 can give a metal moments that are too large, or that the real one lacks, and can choose the wrong order."], "caution": "The crystal's structure or ground state is in some doubt; see the notes after the results.", "structure": {"cell": {"a": 5.662, "c": 11.282}, "sites": [["Li", "3a", 0, 0, 0], ["O", "6c", 0, 0, 0.4467], ["O", "18h", 0.1653, 0.8347, 0.7784]], "relaxed_in": "r²SCAN+rVV10", "starting_structure": "a calculated one from the Alexandria database"}, "values": {"mean_charges_e": {"Li": 0.91, "O": -0.11}, "charges_of_unlike_sites_e": {"O1": 0.0, "O2": -0.15}, "mean_basin_volumes_Å3": {"Li": 3.0, "O": 12.7}}, "ground_state": {"method": "r²SCAN+rVV10", "program": "our DFT code", "energy_above_hull_meV_per_atom": 43, "magnetic_order": "ferrimagnetic"}, "notes_on_the_results": {"notes": ["The remaining notes are on the crystal's structure and ground state.", "The crystal's relaxation moved far from the starting structure.", "The crystal's relaxation began in space group C2/m with 9 atoms in the primitive cell, and ended within 0.03 Å of the higher symmetry of space group R-3m.", "The crystal's strongest bonds, judged by their lengths, formed chains before its relaxation, and now form a three-dimensional network.", "Learned potentials relaxed some other structures of this formula and put them higher, and DFT didn't calculate them, so one may still be lower.", "The crystal's O₂ or O₃ groups have unpaired electrons, which r²SCAN+rVV10 spreads into a band. The superoxides of K, Rb and Cs are really insulators (Kováčik et al., 2012, arXiv:1206.1423), and this crystal may well be one too."]}, "run_times": {"this_property": ["Our DFT code, r²SCAN+rVV10 single point with Bader charges (9 atoms, 384 k-points, spin-polarised): 22 s on 16 vCPUs (AMD EPYC)."]}}